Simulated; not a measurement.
{"formula": "Sc6Co2Ag", "space_group": "Immm", "property": "relaxed structure and formation energy", "method": {"name": "r²SCAN", "program": "dft", "known_error": "On magnetic metals in our tests, it missed measured formation enthalpies by 0.08 eV per atom and volumes by 2% on average. Its competing phases and elements may have used any of our builds. Put on one zero, their energies agreed within 0.13 meV per atom in nine of ten, but about one magnetic run in fifty ended in another state."}, "notes": ["A learned potential took the relaxation's first steps, and DFT finished it. No distortion of lower symmetry was looked for, except any that an order of spins or orbitals brings, so the crystal may be unstable against one.", "The hull is built from a list of measured and predicted phases of these elements, in the same method. Most of those were relaxed by a learned potential and then loosely by DFT, which in a few left the potential's cell as it was.", "In our tests the cohesive energies of 22 transition metals missed by 0.4 eV per atom on average, and a compound carries its elements' errors in proportion.", "The states at the Fermi level are averaged over about 0.1 eV.", "A label such as Sc1 counts that element's sites, in the structure's order.", "The formation energy is relative to hcp Sc (ferromagnetic in r²SCAN, unlike the real metal; the moments lower that metal by about 40 meV per Sc atom), ferromagnetic fcc Co (lower in r²SCAN than its usual form) and fcc Ag.", "Our list of phases has no other structure of this formula, so none was compared.", "r²SCAN puts the magnetic metals Cr, Fe and Co too low in energy beside many of their compounds, so one that has been made can seem unstable, most of all where that element is among its competing phases. In our tests, the formation energies of CoSb, Co₂P, Zr₂Co, HfCo₂, FeGe, FeSi and Cr₃Si lay about 0.1 to 0.2 eV per atom above measured ones, but those of Pt's alloys with Cr or Fe (CrPt₃, FePt, FePt₃ and Fe₃Pt) lay about as far below.", "r²SCAN can give a metal moments that are too large, or that the real one lacks, and can choose the wrong order."], "caution": "Some of these results are doubtful; see the notes after them.", "structure": {"cell": {"a": 8.689, "b": 8.881, "c": 9.193}, "sites": [["Sc", "8l", 0, 0.2981, 0.2407], ["Sc", "8m", 0.1904, 0, 0.1729], ["Sc", "8n", 0.2822, 0.3162, 0], ["Co", "4g", 0, 0.1605, 0], ["Co", "4i", 0, 0, 0.3809], ["Ag", "2b", 0, 0.5, 0.5], ["Ag", "2d", 0.5, 0, 0.5]], "relaxed_in": "r²SCAN", "before_relaxation": {"source": "a calculated one from the Alexandria database", "space_group": "Immm", "cell": {"a": 8.713, "b": 8.804, "c": 9.266}, "sites": [["Sc", "8l", 0, 0.295, 0.2386], ["Sc", "8m", 0.1942, 0, 0.1759], ["Sc", "8n", 0.2819, 0.315, 0], ["Co", "4g", 0, 0.1556, 0], ["Co", "4i", 0, 0, 0.3787], ["Ag", "2b", 0, 0.5, 0.5], ["Ag", "2d", 0.5, 0, 0.5]]}}, "values": {"formation_energy_eV_per_atom": -0.165, "energy_above_hull_meV_per_atom": 46, "cohesive_energy_eV_per_atom": 4.22, "band_gap_eV": 0.0, "states_at_fermi_level_per_eV_per_atom": 1.07, "unenhanced_sommerfeld_coefficient_mJ_per_K2_per_mol_of_atoms": 2.51, "density_g_per_cm3": 4.64, "volume_Å3_per_atom": 19.7, "magnetic_order": "antiferromagnetic", "kind_of_order_is_decided_in_this_method": false, "net_moment_μB_per_formula_unit": 0.0, "dimensions_of_bonding": 3, "is_polar": false, "nearest_neighbours_Å": {"Co–Co": 2.19, "Sc–Co": 2.53, "Sc–Ag": 2.85}, "neighbours": {"Sc1": "2 Co at 2.53 and 2.94 Å, 2 Ag at 2.85 and 2.98 Å and 9 Sc at 3.18 to 3.59 Å", "Sc2": "3 Co (1 at 2.53 and 2 at 2.70 Å), 1 Ag at 3.12 Å and 10 Sc at 3.18 to 3.43 Å", "Sc3": "3 Co (2 at 2.73 and 1 at 2.82 Å), 2 Ag at 2.95 and 3.39 Å and 9 Sc at 3.21 to 3.43 Å", "Co1": "8 Sc (2 at 2.53, 4 at 2.70 and 2 at 2.82 Å), 1 Co at 2.85 Å and 1 Ag at 3.01 Å", "Co2": "1 Co at 2.19 Å and 8 Sc (2 at 2.53, 4 at 2.73 and 2 at 2.94 Å)", "Ag1": "12 Sc (4 at 2.98, 4 at 3.12 and 4 at 3.39 Å) [icosahedron]", "Ag2": "8 Sc (4 at 2.85 and 4 at 2.95 Å) and 2 Co at 3.01 Å"}, "lowest_mixture_of_other_formulas": [{"formula": "Sc3Co2Ag", "space_group": "P4/mmm", "share_of_atoms": 0.667, "formation_energy_eV_per_atom": -0.317, "structure_is_by_analogy": true}, {"formula": "Sc", "share_of_atoms": 0.333}], "energy_above_that_mixture_meV_per_atom": 46}, "notes_on_the_results": {"notes": ["The magnetic order is undecided, since the lowest states are too close to rank with confidence."]}, "run_times": {"relaxation_and_ground_state": ["The learned potential PET-OMat, first guess at the structure, which DFT may not use (18 atoms): 9 s on 4 vCPUs (Intel Xeon).", "r²SCAN single point, 2 runs (18 atoms): 21 s (5×5×5 k-mesh, light settings) and 36 s (3×3×3 k-mesh, spin-polarised) on 4 vCPUs (AMD EPYC).", "r²SCAN single point, 19 runs (spin-polarised): from 15 s (18 atoms, 144 k-points, light settings) to 9.7 min (72 atoms, 48 k-points, light settings) on 16 vCPUs (AMD EPYC), summing to 34 min.", "r²SCAN relaxation, 2 runs (spin-polarised): 86 s (18 atoms, 108 k-points, 6 steps) and 2.9 min (36 atoms, 128 k-points, 5 steps) on 16 vCPUs.", "r²SCAN single point, 6 runs (spin-polarised, light settings): from 98 s (36 atoms, 72 k-points) to 16 min (36 atoms, 96 k-points) on 16 vCPUs, summing to 35 min.", "r²SCAN single point with band energies (36 atoms, 128 k-points, bands at 92 k-points, spin-polarised): 3.9 min on 16 vCPUs (AMD EPYC).", "Together these used 21 vCPU-hours."]}}